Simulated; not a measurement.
{"formula": "Na2LiNiCl6", "space_group": "P1", "property": "refractive index and optical absorption", "method": {"name": "r²SCAN+U by independent particles, moved to HSE06's gap, without excitons, local fields, phonons or spin–orbit coupling", "program": "dft", "known_error": "We have no test on magnets, and in our tests on 54 other crystals with direct gaps over 1.2 eV, it missed the refractive index measured below the gap by 3% on average."}, "notes": ["HSE06 can hold up moments and open a false gap in a compound that is really a metal, as many with one d electron or a mixed valence are.", "The onsets share the error of HSE06's gap. In our tests on 44 magnetic insulators of 3d metals, HSE06 missed the measured gap, mostly an edge of absorption, by 0.7 eV on average, and was usually too wide.", "Coordinates of k are in the reciprocal axes of the conventional cell.", "The remaining notes are on the crystal's structure and ground state.", "In our tests on five chlorides and bromides, the gap in r²SCAN with a U was up to 1.5 eV too narrow.", "r²SCAN+U can choose the wrong magnetic order, or give one to a crystal that really has none."], "caution": "Some of these results are doubtful; see the notes after them.", "structure": {"cell": {"a": 6.497, "b": 6.612, "c": 6.678, "alpha": 63.4, "beta": 61.98, "gamma": 62.85}, "sites": [["Na", "1a", 0, 0, 0], ["Na", "1a", 0.4738, 0.5376, 0.4696], ["Li", "1a", 0.2336, 0.1963, 0.2668], ["Ni", "1a", 0.7803, 0.6313, 0.786], ["Cl", "1a", 0.034, 0.8869, 0.4335], ["Cl", "1a", 0.1195, 0.4059, 0.9006], ["Cl", "1a", 0.4525, 0.8543, 0.6626], ["Cl", "1a", 0.5497, 0.3603, 0.1371], ["Cl", "1a", 0.6529, 0.8639, 0.0121], ["Cl", "1a", 0.8967, 0.383, 0.5738]], "relaxed_in": "r²SCAN+U (U = 2.4 eV on Ni)", "starting_structure": "a calculated one from the Alexandria database"}, "values": {"refractive_index_at_long_wavelengths": 2.22, "electronic_permittivity": 5.02, "refractive_index_at_589_nm": 1.56, "refractive_index_at_589_nm_by_polarisation": {"at 22° from b": 0.88, "at 56° from c": 1.66, "at 40° from a": 2.13}, "birefringence_at_long_wavelengths": 0.731, "birefringence_at_589_nm": 1.255, "abbe_number": null, "onset_of_direct_absorption_at_1_per_μm_eV": 1.31, "onset_above_band_gap_eV": 0.1, "onset_of_direct_absorption_at_10_per_μm_eV": 1.4, "direct_absorption_at_589_nm_per_μm": 18, "efficiency_of_an_ideal_solar_cell_0.5_μm_thick_by_direct_absorption_percent": 29.8}, "ground_state": {"method": "r²SCAN+U", "program": "dft", "energy_above_hull_meV_per_atom": 104, "magnetic_order": "ferromagnetic", "kind_of_order_is_decided_in_this_method": false}, "notes_on_the_results": {"notes": ["Every transition is moved up by 0.88 eV, which makes the least direct gap 1.28 eV, as in HSE06. The band gap in HSE06 is 1.21 eV, and without phonons nothing is absorbed between the two.", "The transition across r²SCAN+U's least direct gap, at the zone-boundary point k = (0.5, 0, 0), is forbidden or nearly so: its Kane energy 2|p|²/m is under 0.01 eV. The first transition at that point whose mean Kane energy is 1 eV or more lies 2.37 eV higher.", "The polarisations' onsets lie close together: their spread, from where one reaches 1 per μm to where all do, is 0.07 eV.", "Up to 8 eV, the mean ε₂, smoothed by 0.1 eV, has peaks of 8.9 at 1.7 eV, 3.2 at 3.9 eV and 1.4 at 6.1 eV.", "Light of 589 nm lies above the direct gap, so the index there is the real part of a complex one, which we haven't tested and which can change fast with the wavelength. The mean index doesn't rise from 656 nm to 486, where it is 1.77 and 1.38, so it has no Abbe number.", "The mean indices, the absorption, its onsets and the efficiency are from n and k averaged over the three principal polarisations, whose permittivities are the eigenvalues of the complex tensor. The electronic permittivity is the mean of those eigenvalues in the static limit, and so needn't be the mean index squared. At 589 nm the three polarisations have indices of 0.89, 1.65 and 2.13, and coefficients 4πk/λ of 35, 2.2 and 17 per μm. The principal polarisations aren't all linear here, so their indices differ from those of linear ones, which give the birefringence. Where the polarisations differ much, a real film or powder can be far from their mean, depending on its grains' size and orientation. Strong transitions at lower photon energies push at least one polarisation's ε₁ near or below zero there. Local fields and those transitions' lifetimes would move and weaken that resonance, so the values at this wavelength are only rough.", "Sunlight (AM1.5G) offers 39.5 mA/cm² above the band gap of 1.21 eV, of which a film 500 nm thick on a mirror, with no reflection at its front, absorbs 35.4 by direct transitions. With only the radiative loss of a perfect absorber with that gap, a film's efficiency would be 29.8%. That is as uncertain as the absorption near the edge.", "The shift exceeds the gap that it corrects, so the strength of the absorption near the edge is uncertain. Where that absorption is strong, the index is uncertain too, even at long wavelengths. In a magnet one shift for all transitions is crude, and those within an ion's own shell, which colour many such crystals, are missing.", "The remaining notes are on the crystal's structure and ground state.", "The magnetic order is undecided, since the lowest states are too close to rank with confidence.", "The gap depends on the order: in r²SCAN+U and on the same k-points, another state, with opposed spins and no net moment, has a gap that is 0.07 eV wider."]}, "run_times": {"this_property": ["HSE06 single point with band energies (10 atoms, 36 k-points, bands at 8 k-points, spin-polarised): 66 s on 16 vCPUs (Intel Xeon).", "r²SCAN+U single point with independent-particle optics (10 atoms, 256 k-points, 88 bands, k·p interpolation between the k-points, spin-polarised): 89 s on 16 vCPUs (Intel Xeon).", "r²SCAN+U single point with independent-particle optics (10 atoms, 256 k-points, 1 k-point for the optics, 18 empty bands, spin-polarised): 2.0 min on 16 vCPUs (Intel Xeon).", "Together these used 74 vCPU-minutes."]}}